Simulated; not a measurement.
{"formula": "Ga2S3", "space_group": "P6_1", "property": "surface energy and band edges", "of": {"face": "(1 0 -1 2)", "terminations": ["4 S (out of 6 S), with 5 Ga at 1.27 Å beneath it as cut", "2 S (out of 6 S), with Ga at 0.48 Å beneath it as cut"]}, "method": {"name": "r²SCAN on a slab", "program": "dft"}, "notes": ["The cut isn't flat, but goes round some atoms.", "The cut breaks 5.8 Ga–S (2.20 to 2.34 Å) bonds per nm², for the two new faces together.", "The slab's two sides differ, so its energy and stress are their means, and any pair of numbers is in the order of the terminations.", "The slab is bare and stoichiometric. A learned potential (PET-OMat) chose its cut.", "The remaining notes are on the crystal's structure and ground state.", "The gap in r²SCAN is typically 20 to 30% too narrow, by our tests."], "caution": "Some of these results are doubtful; see the notes after them.", "values": {"mean_surface_energy_J_per_m2": null, "ionisation_energy_eV": null, "electron_affinity_eV": null}, "structure": {"cell": {"a": 6.476, "c": 18.141}, "sites": [["Ga", "6a", 0.0055, 0.3313, 0], ["Ga", "6a", 0.018, 0.3641, 0.6636], ["S", "6a", 0.0012, 0.3455, 0.8721], ["S", "6a", 0.0149, 0.3341, 0.5363], ["S", "6a", 0.0129, 0.6743, 0.7112]], "relaxed_in": "r²SCAN", "starting_structure": "a calculated one from the Materials Cloud three-dimensional crystals database, as copied in the data set Massive Atomic Diversity", "slab": {"atoms": 150, "thickness_A": 23.9, "surface_cell": {"a": 6.48, "b": 21.33, "gamma": 90.0}}}, "ground_state": {"method": "r²SCAN", "program": "dft", "energy_above_hull_meV_per_atom": 0, "magnetic_order": "none"}, "notes_on_the_results": {"notes": ["As cut, the slab has an electric field inside, from a polar cut or from charge that passes between its sides, and it wasn't relaxed. Another termination of this face needn't have one. Such a field tilts a slab's levels, and makes its energy depend on its thickness. So its figures are unreliable, and none is given as a value."], "on_the_method": {"known_error": "None applies, since it gives no value."}}, "run_times": {"this_property": ["The learned potential PET-OMat, first guess at the structure, which DFT may not use (30 atoms): 11 s on 4 vCPUs (AMD EPYC).", "The learned potential PET-OMat, screening and relaxations of candidate slabs, 5 runs: from 98 s (at most 128 atoms, 1 face) to 12 min (at most 128 atoms, 10 faces) on 16 vCPUs, summing to 23 min.", "r²SCAN relaxation in a fixed cell, 7 runs (cell with vacuum): from 86 s (60 atoms, 3 k-points, 4 steps) to 36 min (120 atoms, 2 k-points, 16 steps) on 16 vCPUs (AMD EPYC), summing to 94 min.", "r²SCAN relaxation in a fixed cell (180 atoms, 4 k-points, cell with vacuum, 20 steps): 1.9 h on 32 vCPUs (AMD EPYC).", "r²SCAN single point, 18 runs: from 50 s (60 atoms, 20 k-points) to 33 min (60 atoms, 195 k-points) on 16 vCPUs, summing to 2.5 h.", "r²SCAN single point, 5 runs: from 44 s (30 atoms, 24 k-points) to 3.4 min (60 atoms, 2 k-points, cell with vacuum) on 4 vCPUs (AMD EPYC), summing to 7.4 min.", "r²SCAN single point, 5 runs (cell with vacuum): from 7.8 min (180 atoms, 6 k-points) to 47 min (150 atoms, 27 k-points) on 32 vCPUs (AMD EPYC), summing to 2.4 h.", "r²SCAN single point with band energies, 2 runs (90 atoms, 8 k-points, bands at 10 k-points, cell with vacuum): 9.3 to 9.7 min each on 16 vCPUs (AMD EPYC).", "r²SCAN single point with band energies (30 atoms, 32 k-points, bands at 1 k-point): 56 s on 4 vCPUs (Intel Xeon).", "r²SCAN single point with band energies, 2 runs (180 atoms, cell with vacuum): 26 min (4 k-points, bands at 9 k-points) and 32 min (6 k-points, bands at 10 k-points) on 32 vCPUs.", "HSE06 single point with band energies (30 atoms, 32 k-points, bands at 2 k-points): 3.9 min on 32 vCPUs (AMD EPYC).", "HSE06 single point (60 atoms, 2 k-points, cell with vacuum): 8.2 min on 16 vCPUs (AMD EPYC).", "HSE06 single point, 2 runs (120 atoms, 2 k-points, cell with vacuum): 25 to 59 min each on 32 vCPUs.", "Together these used 295 vCPU-hours.", "These runs were for 7 cuts of its faces together."]}}